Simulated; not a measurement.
{"formula": "CoSi2", "space_group": "Fm-3m", "property": "relaxed structure and ground state", "method": {"name": "r²SCAN", "program": "ABINIT 10.8.3", "in_general": "The crystal is relaxed with density functional theory in ABINIT, a plane-wave PAW code, using r²SCAN, a meta-GGA functional, with spin. DFT starts from a learned potential's guess (PET-MAD or PET-OMat) where that lies near the starting structure, and from the starting structure too where the guess goes far. A few collinear magnetic orders are tried wherever a moment survives, and the relaxation keeps the starting symmetry unless such an order lowers it. All this is at 0 K, for perfectly ordered crystals, without zero-point energy, spin–orbit coupling, a Hubbard U or long-range dispersion forces. ABINIT's PAW files are the JTH set, which was made with PBE.", "caveats": ["r²SCAN puts the magnetic metals Cr, Fe and Co too low in energy beside many of their compounds, so one that has been made can seem unstable, most of all where that element is among its competing phases. In our tests, the formation energies of CoSb, Co₂P, Zr₂Co, HfCo₂, FeGe, FeSi and Cr₃Si lay about 0.1 to 0.2 eV per atom above measured ones, but those of Pt's alloys with Cr or Fe (CrPt₃, FePt, FePt₃ and Fe₃Pt) lay about as far below."]}, "notes": ["r²SCAN puts the magnetic metals Cr, Fe and Co too low in energy beside many of their compounds, so one that has been made can seem unstable, most of all where that element is among its competing phases. In our tests, the formation energies of CoSb, Co₂P, Zr₂Co, HfCo₂, FeGe, FeSi and Cr₃Si lay about 0.1 to 0.2 eV per atom above measured ones, but those of Pt's alloys with Cr or Fe (CrPt₃, FePt, FePt₃ and Fe₃Pt) lay about as far below."], "structure": {"cell": {"a": 5.318}, "sites": [["Co", "4a", 0, 0, 0], ["Si", "8c", 0.25, 0.25, 0.25]], "relaxed_in": "r²SCAN", "starting_structure": "a measured one from the Crystallography Open Database", "before_relaxation": {"space_group": "Fm-3m", "cell": {"a": 5.365}, "sites": [["Co", "4a", 0, 0, 0], ["Si", "8c", 0.25, 0.25, 0.25]]}}, "values": {"volume_Å3_per_atom": 12.53, "density_g_per_cm3": 5.08, "formation_energy_eV_per_atom": -0.395, "band_gap_eV": 0.0, "magnetic_order": "none"}, "measured": ["Measured at an unlisted temperature: a = 5.365 Å (Comptes Rendus Hebdomadaires des Seances de l'Academie des Sciences 231, 626, 1950; COD 1008148). The relaxed volume is 2.6% smaller."], "notes_on_the_results": {"notes": ["Relaxed CoSi₂: space group Fm-3m, 3 atoms in the primitive cell, 12.53 Å³ per atom, 5.08 g/cm³", "Neighbours: Co has 8 Si at 2.30 Å [cube]. Si has 4 Co at 2.30 Å and 6 Si at 2.66 Å. The shortest Co–Co distance is 3.76 Å.", "Formation energy: −0.395 eV per atom, from ferromagnetic fcc Co (space group Fm-3m, lower in r²SCAN than its usual form) and Si (space group Fd-3m).", "Magnetism: no moments. No lower state came from starting with parallel spins.", "Band gap (r²SCAN): none, so it is a metal. The density of states at the Fermi level, averaged over about 0.1 eV, is 0.32 per eV per atom."]}, "run_times": {"this_calculation": ["ABINIT, r²SCAN single point, 4 runs (3 atoms, light settings): from 30 s (9×9×9 k-mesh) to 78 s (9×9×9 k-mesh, spin-polarised) on 16 vCPUs (AMD EPYC), summing to 3.6 min.", "The learned potential PET-OMat, finite-difference Hessian to precondition DFT's relaxation, 2 runs (3 atoms): 9 to 10 s each on 4 vCPUs (AMD EPYC).", "ABINIT, r²SCAN relaxation, 2 runs (3 atoms, 2 steps): 45 s (8×8×8 k-mesh) and 86 s (14×14×14 k-mesh) on 16 vCPUs.", "ABINIT, r²SCAN single point with band energies (3 atoms, 11×11×11 k-mesh, bands at 108 k-points): 53 s on 16 vCPUs (AMD EPYC).", "Together these used 1.8 vCPU-hours."]}}